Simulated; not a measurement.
{"formula": "SrGe4O9", "space_group": "P321", "property": "surface energy and band edges", "of": {"face": "(2 1 -3 1)", "terminations": ["O (out of Ge2O4), with Ge2O (out of SrGe2O6) at 0.83 Å, 3 O (out of GeO3) at 1.22 Å and SrGeO3 at 1.76 Å beneath it as cut", "Ge (out of GeO3), with SrO5 (out of SrGe2O6) at 0.47 Å, Ge at 0.80 Å, 2 O at 0.93 Å, Ge2O3 (out of Ge2O4) at 1.17 Å and SrO at 1.45 Å beneath it as cut"]}, "method": {"name": "r²SCAN on a slab", "program": "dft"}, "notes": ["The cut isn't flat, but goes round some atoms.", "The slab's two sides differ, so its energy and stress are their means, and any pair of numbers is in the order of the terminations.", "The slab is bare and stoichiometric. A learned potential (PET-OMat) chose its cut.", "The remaining notes are on the crystal's structure and ground state.", "The gap in r²SCAN is typically 20 to 30% too narrow, by our tests."], "caution": "Some of these results are doubtful; see the notes after them.", "values": {"mean_surface_energy_J_per_m2": null, "ionisation_energy_eV": null, "electron_affinity_eV": null}, "structure": {"cell": {"a": 11.376, "c": 4.77}, "sites": [["Sr", "3e", 0.3273, 0, 0], ["Ge", "1a", 0, 0, 0], ["Ge", "2d", "1/3", "2/3", 0.1077], ["Ge", "3f", 0.8204, 0, 0.5], ["Ge", "6g", 0.1499, 0.659, 0.6008], ["O", "3f", 0.5111, 0, 0.5], ["O", "6g", 0.0608, 0.1545, 0.237], ["O", "6g", 0.1101, 0.785, 0.7057], ["O", "6g", 0.1799, 0.5776, 0.8787], ["O", "6g", 0.2499, 0.5106, 0.3287]], "relaxed_in": "r²SCAN", "starting_structure": "a measured one from the Crystallography Open Database", "slab": {"atoms": 252, "thickness_A": 17.6, "surface_cell": {"a": 12.34, "b": 14.85, "gamma": 84.0}}}, "ground_state": {"method": "r²SCAN", "program": "dft", "energy_above_hull_meV_per_atom": 0, "magnetic_order": "none"}, "notes_on_the_results": {"notes": ["As cut, the slab has an electric field inside, from a polar cut or from charge that passes between its sides, and it wasn't relaxed. Another termination of this face needn't have one. Such a field tilts a slab's levels, and makes its energy depend on its thickness. So its figures are unreliable, and none is given as a value.", "The cut breaks 7.1 Ge–O (1.74 to 1.91 Å) and 4.9 Sr–O (2.61 to 2.99 Å) bonds per nm², besides 1.6 Sr–O (3.17 Å) contacts, for the two new faces together."], "on_the_method": {"known_error": "None applies, since it gives no value."}}, "run_times": {"this_property": ["The learned potential PET-OMat, first guess at the structure, which DFT may not use (42 atoms): 8 s on 4 vCPUs (Intel Xeon).", "The learned potential PET-OMat, screening and relaxations of candidate slabs, 7 runs: from 9 s (at most 128 atoms) to 8.5 min (at most 200 atoms, 3 faces) on 16 vCPUs, summing to 31 min.", "r²SCAN single point, 15 runs: from 24 s (42 atoms, 36 k-points) to 17 min (210 atoms, 25 k-points, cell with vacuum) on 16 vCPUs (AMD EPYC), summing to 79 min.", "r²SCAN single point, 4 runs (42 atoms): from 26 s (24 k-points) to 57 s (28 k-points) on 4 vCPUs (AMD EPYC), summing to 2.7 min.", "r²SCAN single point (252 atoms, 20 k-points, cell with vacuum): 21 min on 32 vCPUs (Intel Xeon).", "r²SCAN relaxation in a fixed cell, 2 runs (8 k-points, cell with vacuum): 72 s (84 atoms, 8 steps) and 2.4 min (126 atoms, 9 steps) on 16 vCPUs (AMD EPYC).", "r²SCAN single point with band energies (126 atoms, 10 k-points, bands at 18 k-points, cell with vacuum): 4.4 min on 16 vCPUs (AMD EPYC).", "r²SCAN single point with band energies, 2 runs (42 atoms, bands at 1 k-point): 23 s (16 k-points) and 24 s (20 k-points) on 4 vCPUs (AMD EPYC).", "HSE06 single point with band energies (42 atoms, 16 k-points, bands at 2 k-points): 1.8 min on 16 vCPUs (AMD EPYC).", "HSE06 single point (84 atoms, 6 k-points, cell with vacuum): 67 min on 16 vCPUs (AMD EPYC).", "Together these used 61 vCPU-hours.", "These runs were for 5 cuts of its faces together."]}}